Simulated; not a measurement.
{"formula": "VPdAu6", "space_group": "P4/mmm", "property": "electric field gradients and quadrupole couplings", "method": {"name": "r²SCAN", "program": "our DFT code", "known_error": "These runs use our DFT code's usual PAW data, as the ground state did."}, "notes": ["The gradients are for atoms at rest. Vzz is the tensor's principal value of largest size. A coupling is the size of eQVzz/h, for the isotope's tabulated quadrupole moment Q (Stone, IAEA, INDC(NDS)-0833, 2021). A site's number counts its element's sites in the structure's order.", "Spin–orbit coupling is left out, which can move the gradients at and beside Au. In our tests it moved some heavy elements' by next to nothing, and Bi's in Bi₂Se₃ by over half.", "The remaining notes are on the crystal's structure and ground state.", "r²SCAN can give a metal moments that are too large, or that the real one lacks, and can choose the wrong order."], "caution": "Some of these results are doubtful; see the notes after them.", "values": {"sites": {"V": {"Vzz_1e21_V_per_m2": -0.7, "asymmetry": 0.29, "isotope": "51V", "quadrupole_coupling_size_MHz": 0.879, "highest_NQR_line_MHz": 0.187}, "Pd": {"Vzz_1e21_V_per_m2": 2.22, "asymmetry": 0.1, "isotope": "105Pd", "quadrupole_coupling_size_MHz": 35.5, "highest_NQR_line_MHz": 10.6}, "Au1": {"Vzz_1e21_V_per_m2": -3.44, "asymmetry": 0.04, "isotope": "197Au", "quadrupole_coupling_size_MHz": 45.5, "highest_NQR_line_MHz": 22.8}, "Au2": {"Vzz_1e21_V_per_m2": -3.39, "asymmetry": 0.91, "Vzz_axis": "at right angles to c", "isotope": "197Au", "quadrupole_coupling_size_MHz": 44.9, "highest_NQR_line_MHz": 25.4}}}, "structure": {"cell": {"a": 5.898, "c": 3.902}, "sites": [["V", "1a", 0, 0, 0], ["Pd", "1c", 0.5, 0.5, 0], ["Au", "2f", 0, 0.5, 0], ["Au", "4k", 0.2462, 0.2462, 0.5]], "relaxed_in": "r²SCAN", "starting_structure": "a calculated one from the Alexandria database"}, "ground_state": {"method": "r²SCAN", "program": "our DFT code", "energy_above_hull_meV_per_atom": 58, "magnetic_order": "antiferromagnetic"}, "notes_on_the_results": {"notes": ["By Löwdin's projections in our DFT code, Au1's d orbitals hold 9.72 electrons, and dxy + dx²−y² − (dxz + dyz)/2 − dz² is −0.02, with z along the axis of Vzz; Au2's d orbitals hold 9.73 electrons, and dxy + dx²−y² − (dxz + dyz)/2 − dz² is −0.01, with z along the axis of Vzz. These counts move charge from anions to cations, so they compare only between sites with like neighbours, and to about 0.03 electron. A positive imbalance makes Vzz more positive, but uneven p orbitals, which aren't counted, often outweigh it.", "The gradient at Pd is what is left of large parts that cancel. In our repeats of gradients over 0.3 × 10²¹ V/m² that passed our other checks, our DFT code's and VASP's sizes differed by over a quarter at 3 of 36 sites of Pd.", "The gradient at Au1 and Au2 is less sure than the known error says. Those of linear gold(I) were 11 to 38% too small, and those of square-planar gold(III) up to 1.9 mm/s off, most of all where the measured one is near zero.", "At V and Pd, a coarser mesh of k-points may change the gradient by up to a quarter, or by 0.04 × 10²¹ V/m² where it is small.", "The gradients are those of the magnetic state, whose order, uneven filling of the orbitals or slight distortion can give a site a gradient or an asymmetry that the structure's symmetry forbids. Where it makes a site's atoms differ, the largest is given. Vzz runs from −3.44 to +2.98 at Au1. An NQR line leaves out the hyperfine field of that order, which would split it.", "Where the asymmetry is near 1, Vzz's sign and axis say little.", "The remaining notes are on the crystal's structure and ground state.", "In its magnetic order, a distortion strains the crystal by up to 0.6%, which is averaged out in the structure that is given."]}, "run_times": {"this_property": ["Our DFT code, r²SCAN single point with electric field gradients (16 atoms, 672 k-points, spin-polarised): 3.5 min on 16 vCPUs (Intel Xeon).", "Our DFT code, r²SCAN single point with electric field gradients on a coarser k-mesh as a check (16 atoms, 360 k-points, spin-polarised): 2.0 min on 16 vCPUs (Intel Xeon).", "Our DFT code, r²SCAN single point (16 atoms, 360 k-points, spin-polarised): 60 s on 16 vCPUs (AMD EPYC).", "Together these used 1.7 vCPU-hours."]}}